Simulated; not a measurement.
{"formula": "Ba2Ni2Zn", "space_group": "Immm", "property": "orbital make-up of the electronic states", "method": {"name": "r²SCAN, with Löwdin's projections of the states", "program": "our DFT code", "known_error": "In our tests on 61 crystals, our DFT code and VASP agreed within 0.05 eV on a centre and 1 point on a share nine times in ten, but another choice of orbitals often changes a share by 10 to 60% of itself, and typically moves a centre by 0.1 eV, or by 0.3 for an early metal's d and 0.7 for a metal's p."}, "notes": ["Our DFT code projects the states on free atoms' orbitals, made orthogonal by Löwdin's method, and our own script averages over energy, so counts and shares are approximate.", "A shell's centre is the mean energy of the middle 80% of its filled states, over all its element's atoms, and its marks are the means around their 10% and 90% points. Its count includes its share of the bonds, so a formally empty shell has one too.", "In our tests against measurement (in arXiv:1505.05245 and arXiv:2007.11150), r²SCAN put the d states of Zn and Cd 1.6 to 3.2 eV too high.", "Energies are from the Fermi level, and states are counted down to −12 eV, or −17 for Ba 5p and Zn 3d. A shell may have gaps between its marks, so its centre is a mean and needn't be a level. Weight in a distant band can pull a mark far out, and the centre too.", "Densities of states are of both spins, and are converged to about 5%, except beside narrow peaks and in dips. Those at the Fermi level are averaged over about 0.1 eV, so beside a steep edge they take in its tail.", "The rest of the states lies in shells that aren't named, such as most elements' outer s, or in no orbital, as between the atoms. Most metals' empty p shells aren't projected on, so their neighbours' counts and shares take in part of that weight.", "The empty d shell of Ba is projected on for the shares, and not for the counts.", "The d shell of Ba is wide enough to take in part of the neighbours' states, so its weight at the Fermi level can be too high.", "These states are calculated without spin–orbit coupling, which would split Ba 5p."], "caution": "The crystal's structure or ground state is in some doubt; see the notes after the results.", "structure": {"cell": {"a": 4.359, "b": 6.122, "c": 9.565}, "sites": [["Ba", "4i", 0, 0, 0.3153], ["Ni", "4g", 0, 0.1874, 0], ["Zn", "2b", 0, 0.5, 0.5]], "relaxed_in": "r²SCAN", "starting_structure": "a guess, made by putting other elements into a structure that a learned potential had relaxed, and scaling its cell"}, "values": {"filled_shells": {"Ba 5p": {"electrons_per_atom": 6.0, "centre_eV": -14.03, "lower_mark_eV": -14.5, "upper_mark_eV": -13.6}, "Ni 3d": {"electrons_per_atom": 9.1, "centre_eV": -1.52, "lower_mark_eV": -2.4, "upper_mark_eV": -0.9}, "Zn 3d": {"electrons_per_atom": 10.0, "centre_eV": -7.3, "lower_mark_eV": -7.4, "upper_mark_eV": -7.2}}, "states_at_the_fermi_level_per_eV_per_atom": 0.78, "mean_states_per_eV_per_atom_in_ranges_from_the_fermi_level": {"−1.5 to 0 eV": 1.58, "−0.3 to 0 eV": 0.54, "0 to 0.3 eV": 0.93, "0 to 1.5 eV": 0.84}, "shares_at_the_fermi_level_percent": {"Ba 5d": 37, "Ni 3d": 34, "the rest": 29}, "states_at_the_fermi_level_per_eV_per_atom_of_its_element": {"Ba 5d": 0.72, "Ni 3d": 0.66, "Zn 3d": 0.01}}, "ground_state": {"method": "r²SCAN", "program": "our DFT code", "energy_above_hull_meV_per_atom": 99, "magnetic_order": "none"}, "notes_on_the_results": {"notes": ["Within 1.5 eV of the Fermi level the density of states, per eV and atom and averaged over about 0.1 eV, is highest (3.99) at −1.00 eV. It stays above half of that from −1.73 to −0.88 eV, which reaches beyond those 1.5 eV. Within 1.5 eV of the Fermi level it is lowest (0.43) at −0.60 eV.", "The remaining notes are on the crystal's structure and ground state.", "Another structure of this formula, one from Alexandria in space group R-3m, lies 99 meV per atom below the crystal."]}, "run_times": {"this_property": ["Our DFT code, r²SCAN single point with density of states, 2 runs (5 atoms, 9×9×9 k-mesh, 17×17×17 k-mesh for the density of states): 19 to 20 s each on 16 vCPUs (AMD EPYC).", "Of these, the runs added for the analysis of the shells (methods run: r²SCAN) used 5.1 vCPU-minutes.", "Of these, the runs added for the analysis of the Fermi level (methods run: r²SCAN) used 5.3 vCPU-minutes.", "A calculation may also rest on runs that weren't added for it."]}}